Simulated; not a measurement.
{"formula": "KYZnTe3", "space_group": "Cmcm", "property": "orbital make-up of the electronic states", "method": {"name": "r²SCAN+rVV10, with Löwdin's projections of the states", "program": "our DFT code", "known_error": "In our tests on 61 crystals, our DFT code and VASP agreed within 0.05 eV on a centre and 1 point on a share nine times in ten, but another choice of orbitals often changes a share by 10 to 60% of itself, and typically moves a centre by 0.1 eV, or by 0.3 for an early metal's d and 0.7 for a metal's p."}, "notes": ["Our DFT code projects the states on free atoms' orbitals, made orthogonal by Löwdin's method, and our own script averages over energy, so counts and shares are approximate.", "A shell's centre is the mean energy of the middle 80% of its filled states, over all its element's atoms, and its marks are the means around their 10% and 90% points. Its count includes its share of the bonds, so a formally empty shell has one too.", "In our tests against measurement (in arXiv:1505.05245 and arXiv:2007.11150), r²SCAN put the d states of Zn and Cd 1.6 to 3.2 eV too high.", "Energies are from the valence-band top, and states are counted down to −17 eV. A shell may have gaps between its marks, so its centre is a mean and needn't be a level. Weight in a distant band can pull a mark far out, and the centre too.", "The shares of the highest filled and the lowest empty state are means over any states that are degenerate with them. Those within 0.3 eV can differ, since a flatter band nearby can outweigh that state.", "The rest of the states lies in shells that aren't named, such as most elements' outer s, or in no orbital, as between the atoms. Most metals' empty p shells aren't projected on, so their neighbours' counts and shares take in part of that weight.", "The d shell of Y is wide enough to take in part of the neighbours' states, so its weight in the filled states can be too high.", "These states are calculated without spin–orbit coupling, which would split Te 5p.", "The remaining notes are on the crystal's structure and ground state.", "The gap in r²SCAN+rVV10 is typically 20 to 30% too narrow, by our tests.", "With spin–orbit coupling a gap in r²SCAN+rVV10 is usually too narrow, so it needn't be nearer the real one than the gap without."], "values": {"filled_shells": {"K 3p": {"electrons_per_atom": 6.0, "centre_eV": -13.99, "lower_mark_eV": -14.0, "upper_mark_eV": -13.9}, "Y 4d": {"electrons_per_atom": 1.9, "centre_eV": null, "lower_mark_eV": null, "upper_mark_eV": -1.2}, "Zn 3d": {"electrons_per_atom": 10.0, "centre_eV": -6.97, "lower_mark_eV": -7.1, "upper_mark_eV": -6.9}, "Te 5s": {"electrons_per_atom": 1.8, "centre_eV": -10.58, "lower_mark_eV": -11.2, "upper_mark_eV": -8.4}, "Te 5p": {"electrons_per_atom": 4.9, "centre_eV": -1.96, "lower_mark_eV": -3.8, "upper_mark_eV": -0.7}}, "shares_within_0.3_eV_of_the_valence_band_top_percent": {"Te 5p": 95, "Y 4d": 2, "Zn 3d": 1, "the rest": 2}, "shares_within_0.3_eV_of_the_conduction_band_bottom_percent": {"Y 4d": 68, "Te 5p": 10, "Te 5s": 1, "the rest": 20}, "shares_of_the_highest_filled_state_percent": {"Te 5p": 98, "Zn 3d": 1, "the rest": 1}, "shares_of_the_lowest_empty_state_percent": {"Y 4d": 74, "Te 5p": 7, "the rest": 19}}, "structure": {"cell": {"a": 4.357, "b": 15.396, "c": 11.595}, "sites": [["K", "4c", 0, 0.2489, 0.25], ["Y", "4a", 0, 0, 0], ["Zn", "4c", 0, 0.5368, 0.25], ["Te", "4c", 0, 0.9297, 0.25], ["Te", "8f", 0, 0.3671, 0.5621]], "relaxed_in": "r²SCAN+rVV10", "starting_structure": "a calculated one from the Alexandria database"}, "ground_state": {"method": "r²SCAN+rVV10", "program": "our DFT code", "energy_above_hull_meV_per_atom": 15, "magnetic_order": "none"}, "notes_on_the_results": {"notes": ["Part of Y 4d lies far down, among the s bands, which pull its lower mark down to −9.2 eV, and can pull its centre too, which comes out at −2.74 eV, so neither is given as a value.", "The highest energy at which K 3p holds most of the states is −13.93 eV, and the next band begins 2.35 eV above that."]}, "run_times": {"this_property": ["Our DFT code, r²SCAN+rVV10 single point with density of states (12 atoms, 108 k-points, 845-point k-mesh for the density of states): 48 s on 16 vCPUs (Intel Xeon)."]}}